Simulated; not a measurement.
{"formula": "Tl6TeO6", "space_group": "R-3", "property": "refractive index and optical absorption", "method": {"name": "r²SCAN by independent particles, moved to HSE06's gap, without excitons, local fields, phonons or spin–orbit coupling", "program": "dft", "known_error": "In our tests on 54 crystals with direct gaps over 1.2 eV, it missed the refractive index measured below the gap by 3% on average, while Abbe numbers were about a quarter too high, and absorption near the edge was often only half the measured."}, "notes": ["If p, d or f levels of Tl and Te form a band edge, spin–orbit coupling mixes them, which can brighten a weak or forbidden transition, though not one that parity forbids.", "The onsets share the error of HSE06's gap. In our tests on 150 semiconductors to which it gave 1 to 4 eV, HSE06 missed the measured gap by 0.3 eV on average, and was up to about 1 eV too narrow in ionic ones.", "Coordinates of k are in the reciprocal axes of the conventional cell.", "The remaining notes are on the crystal's structure and ground state.", "A crystal with this formula and space group has been made, but this one began from another, predicted structure, and needn't have the same arrangement of atoms.", "The gap in r²SCAN is typically 20 to 30% too narrow, by our tests."], "caution": "Some of these results are doubtful; see the notes after them.", "values": {"refractive_index_at_long_wavelengths": 2.57, "electronic_permittivity": 6.6, "refractive_index_at_589_nm": 2.84, "refractive_index_at_589_nm_by_polarisation": {"across c": 2.87, "along c": 2.79}, "birefringence_at_long_wavelengths": 0.046, "birefringence_at_589_nm": 0.08, "abbe_number": null, "onset_of_direct_absorption_at_1_per_μm_eV": 2.67, "onset_above_band_gap_eV": 0.14, "onset_of_direct_absorption_at_10_per_μm_eV": 2.97, "direct_absorption_at_589_nm_per_μm": 0, "efficiency_of_an_ideal_solar_cell_0.5_μm_thick_by_direct_absorption_percent": 9.3}, "structure": {"cell": {"a": 9.646, "c": 9.427}, "sites": [["Tl", "18f", 0.0507, 0.2364, 0.6707], ["Te", "3a", 0, 0, 0], ["O", "18f", 0.0002, 0.1657, 0.119]], "relaxed_in": "r²SCAN", "starting_structure": "a guess, made by putting other elements into another crystal's structure, and relaxing or resizing it with learned potentials"}, "ground_state": {"method": "r²SCAN", "program": "dft", "energy_above_hull_meV_per_atom": 0, "magnetic_order": "none"}, "notes_on_the_results": {"notes": ["Every transition is moved up by 0.40 eV, which makes the least direct gap 2.56 eV, as in HSE06. The band gap in HSE06 is 2.53 eV, and without phonons nothing is absorbed between the two.", "The transition across r²SCAN's least direct gap, at a point near k = (0.36, 0, 0.49), is weak: its Kane energy 2|p|²/m is 0.10 eV, as a mean over polarisations (0.05 across c and 0.18 along c). The first transition at that point whose mean Kane energy is 1 eV or more lies 0.45 eV higher.", "The polarisations' onsets lie close together: their spread, from where one reaches 1 per μm to where all do, is 0.06 eV.", "Up to 10 eV, the mean ε₂, smoothed by 0.1 eV, has a peak of 10 at 3.6 eV.", "The mean index rises by 0.3329 from 656 to 486 nm, for an Abbe number of 5.5, which doesn't count, since the crystal absorbs at or near those wavelengths.", "Sunlight (AM1.5G) offers 5.9 mA/cm² above the band gap of 2.53 eV, of which a film 500 nm thick on a mirror, with no reflection at its front, absorbs 4.6. With only the radiative loss of a perfect absorber with that gap, a film's efficiency would be 9.3%.", "Spin–orbit coupling, which is left out, narrows the least direct gap by 0.10 eV, and may move the onsets by as much."]}, "run_times": {"this_property": ["HSE06 single point with band energies (13 atoms, 54 k-points, bands at 6 k-points): 42 s on 16 vCPUs (Intel Xeon).", "r²SCAN single point with independent-particle optics (13 atoms, 81 k-points, 115 bands, k·p interpolation between the k-points): 40 s on 4 vCPUs (Intel Xeon).", "r²SCAN single point with independent-particle optics (13 atoms, 81 k-points, 1 k-point for the optics, 21 empty bands): 25 s on 4 vCPUs (Intel Xeon).", "Together these used 16 vCPU-minutes."]}}